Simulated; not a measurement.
{"formula": "TlCa2ScBr8", "space_group": "P2/m", "property": "electric field gradients and quadrupole couplings", "method": {"name": "r²SCAN+rVV10", "program": "dft", "known_error": "In our tests on 74 crystals, 83 quadrupole couplings of various elements lay typically 10% from the measured ones, and within 25% four times in five, though small ones can be far off."}, "notes": ["The gradients are for atoms at rest. Vzz is the tensor's principal value of largest size. A coupling is the size of eQVzz/h, for the isotope's tabulated quadrupole moment Q (Stone, IAEA, INDC(NDS)-0833, 2021). A site's number counts its element's sites in the structure's order.", "Spin–orbit coupling is left out, which can move the gradients at and beside Tl. In our tests it moved some heavy elements' by next to nothing, and Bi's in Bi₂Se₃ by over half.", "We haven't compared a gradient at Tl with measurement, so the known error doesn't cover it.", "The remaining notes are on the crystal's structure and ground state.", "The gap of a halide in r²SCAN+rVV10 is typically 25 to 35% too narrow, by our tests."], "caution": "Some of these results are doubtful; see the notes after them.", "values": {"sites": {"Tl": {"Vzz_1e21_V_per_m2": 8.85, "asymmetry": 0.66}, "Ca": {"Vzz_1e21_V_per_m2": -0.95, "asymmetry": 0.84, "isotope": "43Ca", "quadrupole_coupling_size_MHz": 0.933, "highest_NQR_line_MHz": 0.185}, "Sc": {"Vzz_1e21_V_per_m2": 2.59, "asymmetry": 0.36, "isotope": "45Sc", "quadrupole_coupling_size_MHz": 13.8, "highest_NQR_line_MHz": 2.91}, "Br1": {"Vzz_1e21_V_per_m2": -7.45, "asymmetry": 0.81, "Vzz_axis": "at 73° to its shortest bond (to Ca)", "isotope": "79Br", "quadrupole_coupling_size_MHz": 55.6, "highest_NQR_line_MHz": 30.7}, "Br2": {"Vzz_1e21_V_per_m2": 16.7, "asymmetry": 0.91, "Vzz_axis": "towards a neighbouring Sc", "isotope": "79Br", "quadrupole_coupling_size_MHz": 125, "highest_NQR_line_MHz": 70.5}, "Br3": {"Vzz_1e21_V_per_m2": 13.9, "asymmetry": 0.57, "Vzz_axis": "at 13° to its shortest bond (to Sc)", "isotope": "79Br", "quadrupole_coupling_size_MHz": 104, "highest_NQR_line_MHz": 54.7}}}, "structure": {"cell": {"a": 6.459, "b": 8.858, "c": 6.832, "beta": 90.71}, "sites": [["Tl", "1a", 0, 0, 0], ["Ca", "2l", 0.5, 0.2515, 0.5], ["Sc", "1b", 0, 0.5, 0], ["Br", "2m", 0.2604, 0, 0.6211], ["Br", "2n", 0.2429, 0.5, 0.672], ["Br", "4o", 0.2422, 0.2923, 0.1532]], "relaxed_in": "r²SCAN+rVV10", "starting_structure": "a calculated one from the Alexandria database"}, "ground_state": {"method": "r²SCAN+rVV10", "program": "dft", "energy_above_hull_meV_per_atom": 72, "magnetic_order": "none"}, "notes_on_the_results": {"notes": ["By Löwdin's projections, Br1's p orbital along the axis of Vzz holds 1.88 electrons, and the two across it 1.80 each on average; Br2's p orbital along the axis of Vzz holds 1.75 electrons, and the two across it 1.87 each on average; Br3's p orbital along the axis of Vzz holds 1.75 electrons, and the two across it 1.84 each on average. These counts move charge from anions to cations, so they compare only between sites with like neighbours, and to about 0.03 electron. In our tests an imbalance of under 0.2 electron followed the gradient poorly.", "Where the asymmetry is near 1, Vzz's sign and axis say little."]}, "run_times": {"this_property": ["r²SCAN+rVV10 single point with electric field gradients (12 atoms, 96 k-points): 9 s on 16 vCPUs (Intel Xeon).", "r²SCAN+rVV10 single point (12 atoms, 96 k-points): 37 s on 16 vCPUs (Intel Xeon).", "Together these used 12 vCPU-minutes."]}}